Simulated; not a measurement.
{"formula": "MgRh2Se4", "space_group": "Fd-3m", "property": "spin–orbit splittings at the band edges", "method": {"name": "r²SCAN with spin–orbit coupling", "program": "dft", "known_error": "In our tests on 11 semiconductors with no atom heavier than tellurium, r²SCAN's split-off energies were typically 5% under the measured ones (in Carrier and Wei, arXiv:cond-mat/0403409), while its gaps are usually too narrow, and its spin splittings have had only one test against measurement (Sakano et al., arXiv:1205.3005)."}, "notes": ["The bands, and so the gap, were made self-consistent with spin–orbit coupling, with no atom moved.", "The crystal has an inversion, which with time reversal keeps every level twofold, so no band's spins are split.", "Coordinates of k are in the reciprocal axes of the conventional cell."], "structure": {"origin_choice": 2, "cell": {"a": 10.62}, "sites": [["Mg", "8a", 0.125, 0.125, 0.125], ["Rh", "16d", 0.5, 0.5, 0.5], ["Se", "32e", 0.2653, 0.2653, 0.2653]], "relaxed_in": "r²SCAN", "starting_structure": "a calculated one from the Alexandria database"}, "values": {"r²SCAN_gap_without_the_coupling_eV": 0.9, "r²SCAN_gap_with_the_coupling_eV": 0.84, "valence_top_at": "near k = (0.67, 0, 0)", "conduction_bottom_at": "near k = (0.94, 0, 0)", "valence_spin_splitting_meV": 0, "valence_spin_splitting_coefficient_α_eV_Å": 0, "conduction_spin_splitting_meV": 0, "conduction_spin_splitting_coefficient_α_eV_Å": 0}, "ground_state": {"method": "r²SCAN", "program": "dft", "energy_above_hull_meV_per_atom": 32, "magnetic_order": "none"}, "notes_on_the_results": {"notes": ["Without the coupling, neither edge is a threefold level that lies clear of the other bands, so no split-off energy is given.", "The remaining notes are on the crystal's structure and ground state.", "At its size, the gap in r²SCAN is typically 20 to 40% too narrow, by our tests, and can be under half the real one."]}, "run_times": {"this_property": ["r²SCAN+SOC single point with band energies (14 atoms, 3×3×3 k-mesh, with a search for the band edges over many further k-points): 12 s on 16 vCPUs (AMD EPYC)."]}}